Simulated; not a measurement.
{"formula": "C8H8N4O2S", "space_group": "Cc", "property": "effective masses", "method": {"name": "r²SCAN+rVV10 without spin–orbit coupling or phonons, as the bare bands' conductivity masses, averaged over each edge's carriers at 300 K", "program": "The DFT code and BoltzTraP2 26.3.1", "known_error": "We have no test on crystals of molecules or on bands as narrow as its electrons', whose masses depend strongly on the functional, and whose real carriers often hop as small polarons."}, "notes": ["A carrier's mass is the harmonic mean over directions.", "The distance to the next band is the least at one k-point, among the states within 0.1 eV of the edge.", "Values are capped at 50 mₑ. A heavier mass is only rough, and the interpolation's noise can make it far too light.", "Coordinates of k are in the reciprocal axes of the conventional cell.", "The remaining notes are on the crystal's structure and ground state.", "In a crystal of molecules, the gap in r²SCAN+rVV10 was typically 35 to 45% narrower than by G₀W₀ in our tests."], "values": {"electron_mass_mₑ": 6.5, "electron_masses_by_direction_mₑ": {"along c": 3.2, "along b": 9.2, "normal to the bc plane": 27}, "electron_density_of_states_mass_mₑ": 9.0, "effective_density_of_conduction_states_at_300_K_per_cm3": 6.8e+20, "conduction_bottom_at": "near k = (1, 0.35, 0)", "distance_to_the_next_conduction_band_eV": 0.0, "hole_mass_mₑ": 2.6, "hole_masses_by_direction_mₑ": {"along b": 0.89, "at 4° from c": "over 50", "at 4° from the normal to the bc plane": "over 50"}, "hole_density_of_states_mass_mₑ": 9.1, "effective_density_of_valence_states_at_300_K_per_cm3": 6.9e+20, "valence_top_at": "zone-boundary point k = (0.5, 0.5, −0.5)", "distance_to_the_next_valence_band_eV": 0.0}, "structure": {"cell": {"a": 22.81, "b": 4.97, "c": 8.725, "beta": 111.26}, "sites": [["C", "4a", 0, 0.0343, 0], ["C", "4a", 0.0067, 0.4228, 0.176], ["C", "4a", 0.061, 0.0835, 1.0081], ["C", "4a", 0.0679, 0.4667, 0.1843], ["C", "4a", 0.0948, 0.299, 0.0999], ["C", "4a", 0.2819, 0.2059, 0.4208], ["C", "4a", 0.3424, 0.2138, 0.3954], ["C", "4a", 0.4735, 0.294, 0.5833], ["H", "4a", 0.0826, 0.0491, 0.4451], ["H", "4a", 0.0948, 0.3685, 0.7576], ["H", "4a", 0.1422, 0.3368, 0.105], ["H", "4a", 0.2613, 0.2199, 0.942], ["H", "4a", 0.3414, 0.3409, 0.2926], ["H", "4a", 0.3595, 0.0136, 0.3833], ["H", "4a", 0.4735, 0.3636, 0.9333], ["H", "4a", 0.485, 0.0517, 0.2403], ["O", "4a", 0.3889, 0.2279, 0.7171], ["O", "4a", 0.3875, 0.3469, 0.0672], ["N", "4a", 0.2034, 0.0632, 0.4844], ["N", "4a", 0.2024, 0.3229, 0.481], ["N", "4a", 0.2504, 0.4186, 0.4412], ["N", "4a", 0.2531, 0.0137, 0.9477], ["S", "4a", 0.3977, 0.3653, 0.5807]], "relaxed_in": "r²SCAN+rVV10", "starting_structure": "a measured one from the Crystallography Open Database"}, "ground_state": {"method": "r²SCAN+rVV10", "program": "dft", "energy_above_hull_meV_per_atom": 304, "magnetic_order": "none"}, "notes_on_the_results": {"notes": ["Holes, whose edge lies at the zone-boundary point k = (0.5, 0.5, −0.5): 0.89 mₑ along b, 150 at 4° from c and 760 at 4° from the normal to the bc plane, with a harmonic mean of 2.65. Their density-of-states mass, with all bands and valleys, is 9.07 mₑ. At the edge's own wavevector, the next band lies 0.01 eV lower. Among the states within 0.1 eV of the edge, that vertical distance falls to zero.", "The remaining notes are on the crystal's structure and ground state.", "Its volume ends 9% smaller than in the measured structure from which it began. The calculation leaves out thermal and zero-point expansion."]}, "run_times": {"this_property": ["r²SCAN+rVV10 single point with band energies, 5 runs (46 atoms, 24 k-points): from 16 s (bands at 40 k-points) to 1.7 min (bands at 320 k-points) on 16 vCPUs (AMD EPYC), summing to 4.8 min.", "BoltzTraP2, band interpolation and Boltzmann transport (46 atoms, 4 bands, 539 irreducible k-points): 4 s on 4 vCPUs (AMD EPYC).", "Together these used 77 vCPU-minutes."]}}